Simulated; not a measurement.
{"material": "amorphous Mg₂Y₂O₅ on InGaAs₂", "family": "amorphous insulators on silicon, germanium and other cubic channels", "design": {"channel": "InGaAs2", "host": "Y", "guest": "Mg", "share": 0.5, "nitrogen": 0}, "what": "one periodic stack of amorphous Mg₂Y₂O₅ and InGaAs₂(001), with two interfaces", "formula": "Ga24In24Mg34Y34As40O97", "method": "A stack is periodic, with two abrupt interfaces on InGaAs₂(001), and has no native oxide, interlayer, hydrogen or fixed charge. Both of the channel's faces end in Ga and In. The insulator has just enough extra anions to take the electrons of the faces' cut bonds. The channel is an unstrained, ordered cell of eight atoms, and not a random alloy. The insulator was melted and quenched between the faces by the learned potential PET-MAD, with every mass set to 25 u, under restraints that keep the channel whole, its back bonds free of anions, the anions apart and the film unpolarised. Then r²SCAN relaxed it for up to about eight steps at one k-point, with the channel's inner planes held, and lined up the two sides by the potentials at their atoms. The insulator's edges are medians over 6 cells of the glass alone, which PET-MAD quenched and r²SCAN relaxed. They are from PBE0 with 1/ε∞ of exact exchange, in one snapshot of PET-MAD's zero-point and 300 K vibrations. The channel's edges are HSE06's at r²SCAN's lattice, with the valence edge raised as spin–orbit coupling raises r²SCAN's. The code is our DFT code, but for the channel's lattice and spin–orbit shift and the glass's ε∞, which are VASP's.", "check_against_measurements": {"summary": "This method failed its check, against internal photoemission from one group on 12 channels and photoemission from seven groups on silicon. Between channels, a change in the insulator's conduction edge over the channel's valence edge was 0.68 eV off (root mean square), where 0.5 was allowed and predicting no change gives 0.70. A change of insulator was 0.69 eV off for electrons, against 0.64, and 0.87 for holes, against 0.92. Without silica, both were about twice as far off as predicting no change. Against internal photoemission, the conduction edges of insulators other than silica lay 0.5 eV too low on silicon, on average, and 0.5 eV too high on germanium. Barriers for holes were 0.7 eV too high on average, and Al₂O₃'s and HfO₂'s on silicon 0.9 to 2.3 eV too high. Nine of the alloy channels weren't compared, SiGe among them. The channel's gap, which the barrier for electrons subtracts, is unchecked, as are the density, the permittivity and the bonds.", "properties": {}}, "caveats": ["The potential feels no long-range field, and it sets where the ions near the interface end up, and so the interface's dipole. Melting eight pairs again in r²SCAN moved their mean barriers by up to 0.7 eV, and the standard errors leave that out.", "A stack has a gap if r²SCAN gives it over 0.3 eV at its one k-point. The others are averaged in, and the mean is unsound if they are the majority.", "By our own rule, a cell is partly crystallised if its cations' strongest Bragg peak is over half a perfect crystal's. Glassy ones have 0.15 to 0.4 of it, and some lie between.", "The hybrid's gaps of these glasses can miss those of real films by about 2 eV either way. Silica's is 9.9 eV against a measured 8.9 (Afanas'ev and Stesmans, 2000)."], "this_stack": {"electron_barrier_ev": 2.578, "hole_barrier_ev": 2.57, "r2scan_gap_at_one_k_point_ev": 1.305}, "mean_of_all_stacks": {"electron_barrier_ev": 2.428, "hole_barrier_ev": 2.721, "percent_with_a_gap": 100.0}, "partly_crystallised": false, "strongest_bragg_peak_of_the_cations": 0.162, "mean_atom_of_the_channel_faces": {"bonds_to_insulator_anions": 2.062, "bonds_to_insulator_cations": 0.125, "bonds_along_the_face": 0.0, "share_with_under_four_bonds": 0.062}, "largest_force_left_ev_angstrom": 0.194, "quench_ps": 13.8, "structure_from_learned_potential": {"lattice_angstrom": [[11.782, 0.0, 0.0], [0.0, 11.782, 0.0], [0.0, 0.0, 33.021]], "sites_fractional": [["Ga", 0.046, 0.0168, 0.4448], ["In", 0.2706, 0.2363, 0.4669], ["Ga", 0.0252, 0.5133, 0.4431], ["In", 0.2301, 0.75, 0.439], ["Ga", 0.5199, 0.0266, 0.4432], ["In", 0.7241, 0.2395, 0.451], ["Ga", 0.5286, 0.5129, 0.444], ["In", 0.8277, 0.8143, 0.4519], ["As", 0.1318, 0.3658, 0.406], ["As", 0.3919, 0.1473, 0.4042], ["As", 0.1205, 0.8863, 0.3934], ["As", 0.3942, 0.6358, 0.4027], ["As", 0.6255, 0.3779, 0.3993], ["As", 0.897, 0.14, 0.4084], ["As", 0.6387, 0.8812, 0.4063], ["As", 0.898, 0.6422, 0.4035], ["Ga", 0.0065, 0.2597, 0.3589], ["In", 0.2658, 0.0165, 0.3564], ["Ga", 0.0031, 0.7534, 0.3538], ["In", 0.2525, 0.5003, 0.3589], ["Ga", 0.5049, 0.2585, 0.3558], ["In", 0.7647, 0.0135, 0.359], ["Ga", 0.5098, 0.7564, 0.357], ["In", 0.7607, 0.5111, 0.3577], ["As", 0.1151, 0.125, 0.3122], ["As", 0.385, 0.375, 0.3122], ["As", 0.1151, 0.625, 0.3122], ["As", 0.385, 0.875, 0.3122], ["As", 0.6151, 0.125, 0.3122], ["As", 0.885, 0.375, 0.3122], ["As", 0.6151, 0.625, 0.3122], ["As", 0.885, 0.875, 0.3122], ["Ga", 0.0, 0.0, 0.2676], ["In", 0.25, 0.25, 0.2676], ["Ga", 0.0, 0.5, 0.2676], ["In", 0.25, 0.75, 0.2676], ["Ga", 0.5, 0.0, 0.2676], ["In", 0.75, 0.25, 0.2676], ["Ga", 0.5, 0.5, 0.2676], ["In", 0.75, 0.75, 0.2676], ["As", 0.1151, 0.375, 0.223], ["As", 0.385, 0.125, 0.223], ["As", 0.1151, 0.875, 0.223], ["As", 0.385, 0.625, 0.223], ["As", 0.6151, 0.375, 0.223], ["As", 0.885, 0.125, 0.223], ["As", 0.6151, 0.875, 0.223], ["As", 0.885, 0.625, 0.223], ["Ga", 0.0, 0.25, 0.1784], ["In", 0.25, 0.0, 0.1784], ["Ga", 0.0, 0.75, 0.1784], ["In", 0.25, 0.5, 0.1784], ["Ga", 0.5, 0.25, 0.1784], ["In", 0.75, 0.0, 0.1784], ["Ga", 0.5, 0.75, 0.1784], ["In", 0.75, 0.5, 0.1784], ["As", 0.1151, 0.125, 0.1338], ["As", 0.385, 0.375, 0.1338], ["As", 0.1151, 0.625, 0.1338], ["As", 0.385, 0.875, 0.1338], ["As", 0.6151, 0.125, 0.1338], ["As", 0.885, 0.375, 0.1338], ["As", 0.6151, 0.625, 0.1338], ["As", 0.885, 0.875, 0.1338], ["Ga", 0.9926, 0.0058, 0.0877], ["In", 0.2352, 0.2636, 0.0893], ["Ga", 0.9915, 0.509, 0.091], ["In", 0.25, 0.7509, 0.0885], ["Ga", 0.4997, 0.9972, 0.0897], ["In", 0.7521, 0.247, 0.089], ["Ga", 0.4878, 0.5074, 0.0917], ["In", 0.7426, 0.7624, 0.0862], ["As", 0.0909, 0.3863, 0.0437], ["As", 0.373, 0.1272, 0.0491], ["As", 0.1148, 0.8806, 0.0464], ["As", 0.3783, 0.6198, 0.0407], ["As", 0.6079, 0.3863, 0.0506], ["As", 0.8652, 0.1237, 0.0362], ["As", 0.6069, 0.8879, 0.038], ["As", 0.8848, 0.6328, 0.044], ["Ga", 0.9364, 0.2971, 0.0001], ["In", 0.242, 0.0113, 0.0019], ["Ga", 0.0095, 0.7558, 0.0001], ["In", 0.2086, 0.5246, 0.9979], ["Ga", 0.5134, 0.2377, 0.0158], ["In", 0.6936, 0.0451, 0.9815], ["Ga", 0.5157, 0.7263, 0.9969], ["In", 0.7335, 0.5123, 0.0051], ["O", 0.4322, 0.8292, 0.6899], ["O", 0.9528, 0.5317, 0.7821], ["O", 0.3122, 0.9744, 0.557], ["Mg", 0.9343, 0.0407, 0.5274], ["O", 0.1312, 0.6154, 0.4666], ["Mg", 0.0241, 0.3345, 0.5136], ["O", 0.0088, 0.0508, 0.8077], ["Y", 0.5222, 0.2252, 0.7394], ["O", 0.3118, 0.9285, 0.9534], ["Mg", 0.037, 0.4453, 0.9257], ["Mg", 0.7033, 0.0593, 0.6992], ["O", 0.6885, 0.8596, 0.6936], ["O", 0.8502, 0.0438, 0.728], ["Mg", 0.8583, 0.8788, 0.7067], ["O", 0.9447, 0.4667, 0.4884], ["Mg", 0.27, 0.5171, 0.7663], ["O", 0.1898, 0.4239, 0.946], ["O", 0.6549, 0.229, 0.6902], ["O", 0.6202, 0.1842, 0.5585], ["O", 0.838, 0.7336, 0.5094], ["O", 0.6308, 0.615, 0.4671], ["Y", 0.5406, 0.8606, 0.7489], ["O", 0.169, 0.7432, 0.653], ["O", 0.9694, 0.9027, 0.6615], ["O", 0.6855, 0.2821, 0.773], ["O", 0.3776, 0.208, 0.6883], ["O", 0.4273, 0.932, 0.4738], ["O", 0.9087, 0.3009, 0.7202], ["O", 0.8658, 0.5508, 0.5692], ["Mg", 0.4614, 0.9039, 0.9232], ["Y", 0.0995, 0.2072, 0.8367], ["O", 0.5931, 0.8625, 0.5382], ["Y", 0.7543, 0.777, 0.937], ["Y", 0.0514, 0.7373, 0.5191], ["O", 0.4004, 0.4039, 0.7691], ["Mg", 0.0275, 0.5084, 0.5775], ["Mg", 0.3615, 0.305, 0.8173], ["O", 0.5179, 0.9718, 0.6189], ["O", 0.0905, 0.8945, 0.9034], ["O", 0.7462, 0.3391, 0.8764], ["Y", 0.0608, 0.6923, 0.7707], ["O", 0.0054, 0.2017, 0.6468], ["O", 0.3492, 0.5791, 0.6679], ["Mg", 0.6566, 0.2633, 0.833], ["O", 0.7967, 0.4831, 0.671], ["O", 0.3072, 0.619, 0.8906], ["Y", 0.7067, 0.6541, 0.6938], ["O", 0.6004, 0.4766, 0.7176], ["O", 0.4553, 0.423, 0.9108], ["Y", 0.7206, 0.4933, 0.6067], ["O", 0.1489, 0.8455, 0.7308], ["O", 0.8018, 0.8057, 0.6113], ["O", 0.7036, 0.3531, 0.5015], ["Y", 0.5045, 0.6011, 0.9005], ["Y", 0.977, 0.0122, 0.9383], ["O", 0.8083, 0.3727, 0.9775], ["Y", 0.246, 0.2647, 0.7356], ["Mg", 0.7375, 0.361, 0.7163], ["O", 0.1658, 0.0812, 0.4745], ["Y", 0.6912, 0.7416, 0.833], ["Mg", 0.7594, 0.8229, 0.5531], ["Y", 0.3261, 0.7345, 0.8251], ["O", 0.2327, 0.3541, 0.8554], ["O", 0.1937, 0.6051, 0.8093], ["O", 0.7558, 0.0468, 0.6419], ["Mg", 0.7728, 0.26, 0.5432], ["O", 0.9536, 0.93, 0.4801], ["O", 0.6326, 0.0962, 0.4747], ["O", 0.6331, 0.9151, 0.94], ["O", 0.6171, 0.5312, 0.5518], ["Mg", 0.1611, 0.9644, 0.5874], ["O", 0.111, 0.0919, 0.9728], ["Mg", 0.179, 0.5308, 0.671], ["Mg", 0.2422, 0.3386, 0.5612], ["O", 0.0383, 0.5439, 0.6367], ["Y", 0.1828, 0.9797, 0.7759], ["Y", 0.1943, 0.1946, 0.6486], ["O", 0.3873, 0.6547, 0.7623], ["O", 0.4373, 0.4363, 0.4792], ["O", 0.8782, 0.7095, 0.7165], ["Mg", 0.4498, 0.7074, 0.6468], ["Y", 0.2806, 0.5323, 0.5043], ["Y", 0.4337, 0.0362, 0.8241], ["Y", 0.6699, 0.2062, 0.6231], ["O", 0.1492, 0.6038, 0.5531], ["O", 0.3915, 0.732, 0.5939], ["O", 0.742, 0.1202, 0.8328], ["Mg", 0.447, 0.8783, 0.573], ["O", 0.0028, 0.4831, 0.8726], ["Y", 0.2845, 0.7268, 0.7115], ["Y", 0.8518, 0.4482, 0.838], ["Y", 0.9782, 0.7303, 0.6332], ["O", 0.1572, 0.369, 0.7797], ["O", 0.3696, 0.1713, 0.7759], ["Y", 0.2369, 0.0255, 0.8981], ["Mg", 0.8261, 0.639, 0.7707], ["O", 0.5966, 0.9082, 0.8189], ["Mg", 0.6732, 0.9025, 0.6352], ["Mg", 0.8867, 0.975, 0.611], ["Mg", 0.9708, 0.1392, 0.7006], ["O", 0.4044, 0.6713, 0.512], ["O", 0.816, 0.3073, 0.6012], ["O", 0.4456, 0.7401, 0.9467], ["O", 0.7969, 0.986, 0.5533], ["Mg", 0.9994, 0.3852, 0.7609], ["O", 0.4947, 0.0443, 0.8896], ["Y", 0.5166, 0.3542, 0.5339], ["O", 0.1214, 0.6699, 0.9721], ["O", 0.9137, 0.8414, 0.9679], ["Y", 0.526, 0.7703, 0.4841], ["O", 0.8127, 0.8731, 0.8803], ["O", 0.2927, 0.2212, 0.5976], ["Mg", 0.6491, 0.0337, 0.5312], ["Y", 0.9589, 0.3813, 0.6589], ["O", 0.1327, 0.8293, 0.8128], ["O", 0.3023, 0.1868, 0.9264], ["O", 0.6462, 0.7025, 0.756], ["O", 0.1885, 0.3585, 0.5033], ["O", 0.0799, 0.8097, 0.5807], ["O", 0.0732, 0.134, 0.8943], ["O", 0.1654, 0.5894, 0.7267], ["O", 0.0191, 0.0485, 0.5799], ["Y", 0.9792, 0.8878, 0.8425], ["O", 0.7213, 0.5578, 0.8094], ["Mg", 0.4644, 0.6026, 0.5626], ["O", 0.3841, 0.2206, 0.5171], ["Mg", 0.1286, 0.9019, 0.6754], ["O", 0.9201, 0.2081, 0.5264], ["Mg", 0.8163, 0.2748, 0.9246], ["O", 0.5729, 0.1806, 0.9697], ["O", 0.366, 0.9006, 0.7818], ["Mg", 0.2937, 0.449, 0.8998], ["O", 0.8859, 0.7609, 0.806], ["Y", 0.8482, 0.1556, 0.7833], ["Y", 0.2445, 0.7623, 0.9253], ["O", 0.9455, 0.2975, 0.8104], ["O", 0.1591, 0.3622, 0.6819], ["O", 0.5859, 0.6105, 0.6434], ["O", 0.575, 0.3709, 0.6167], ["O", 0.5038, 0.6544, 0.8363], ["O", 0.6468, 0.6489, 0.9785], ["O", 0.1914, 0.8265, 0.494], ["Y", 0.4876, 0.4539, 0.6655], ["Y", 0.4691, 0.2327, 0.9106], ["O", 0.3672, 0.4598, 0.5597], ["O", 0.3394, 0.8637, 0.877], ["O", 0.7988, 0.1015, 0.9314], ["O", 0.9869, 0.2965, 0.9461], ["Mg", 0.2772, 0.9646, 0.4981], ["Mg", 0.2214, 0.7098, 0.5951], ["Y", 0.6842, 0.0073, 0.8772], ["Mg", 0.9765, 0.2121, 0.5866], ["Y", 0.5407, 0.5496, 0.7777], ["Mg", 0.3758, 0.1243, 0.5632], ["O", 0.2324, 0.0039, 0.6459], ["O", 0.5454, 0.0396, 0.7246], ["O", 0.4955, 0.2357, 0.8432], ["O", 0.1323, 0.12, 0.7239], ["Mg", 0.1246, 0.4715, 0.8316], ["O", 0.6816, 0.6687, 0.8928], ["Y", 0.7716, 0.5427, 0.5082], ["O", 0.0707, 0.3491, 0.575], ["Mg", 0.1467, 0.2334, 0.9406], ["Y", 0.4142, 0.0123, 0.6703], ["O", 0.246, 0.0784, 0.8343]]}, "structure_after_r2scan": {"lattice_angstrom": [[11.782, 0.0, 0.0], [0.0, 11.782, 0.0], [0.0, 0.0, 33.021]], "sites_fractional": [["Ga", 0.0391, 0.0009, 0.4443], ["In", 0.2583, 0.2217, 0.4651], ["Ga", 0.017, 0.499, 0.4424], ["In", 0.2225, 0.7352, 0.4413], ["Ga", 0.5158, 0.0085, 0.4418], ["In", 0.7198, 0.2222, 0.4508], ["Ga", 0.518, 0.499, 0.444], ["In", 0.8215, 0.7947, 0.4533], ["As", 0.1292, 0.3571, 0.4047], ["As", 0.3903, 0.1381, 0.4044], ["As", 0.1206, 0.8745, 0.3936], ["As", 0.3895, 0.6295, 0.4027], ["As", 0.6227, 0.367, 0.3999], ["As", 0.8955, 0.133, 0.4081], ["As", 0.6377, 0.8679, 0.4053], ["As", 0.8951, 0.6339, 0.4026], ["Ga", 0.0033, 0.2549, 0.3583], ["In", 0.2619, 0.011, 0.3572], ["Ga", 0.9999, 0.7497, 0.354], ["In", 0.2487, 0.4958, 0.3592], ["Ga", 0.501, 0.253, 0.3561], ["In", 0.761, 0.008, 0.3598], ["Ga", 0.5066, 0.7524, 0.3579], ["In", 0.7549, 0.5049, 0.3587], ["As", 0.1151, 0.125, 0.3122], ["As", 0.385, 0.375, 0.3122], ["As", 0.1151, 0.625, 0.3122], ["As", 0.385, 0.875, 0.3122], ["As", 0.6151, 0.125, 0.3122], ["As", 0.885, 0.375, 0.3122], ["As", 0.6151, 0.625, 0.3122], ["As", 0.885, 0.875, 0.3122], ["Ga", 0.0, 0.0, 0.2676], ["In", 0.25, 0.25, 0.2676], ["Ga", 0.0, 0.5, 0.2676], ["In", 0.25, 0.75, 0.2676], ["Ga", 0.5, 0.0, 0.2676], ["In", 0.75, 0.25, 0.2676], ["Ga", 0.5, 0.5, 0.2676], ["In", 0.75, 0.75, 0.2676], ["As", 0.1151, 0.375, 0.223], ["As", 0.385, 0.125, 0.223], ["As", 0.1151, 0.875, 0.223], ["As", 0.385, 0.625, 0.223], ["As", 0.6151, 0.375, 0.223], ["As", 0.885, 0.125, 0.223], ["As", 0.6151, 0.875, 0.223], ["As", 0.885, 0.625, 0.223], ["Ga", 0.0, 0.25, 0.1784], ["In", 0.25, 0.0, 0.1784], ["Ga", 0.0, 0.75, 0.1784], ["In", 0.25, 0.5, 0.1784], ["Ga", 0.5, 0.25, 0.1784], ["In", 0.75, 0.0, 0.1784], ["Ga", 0.5, 0.75, 0.1784], ["In", 0.75, 0.5, 0.1784], ["As", 0.1151, 0.125, 0.1338], ["As", 0.385, 0.375, 0.1338], ["As", 0.1151, 0.625, 0.1338], ["As", 0.385, 0.875, 0.1338], ["As", 0.6151, 0.125, 0.1338], ["As", 0.885, 0.375, 0.1338], ["As", 0.6151, 0.625, 0.1338], ["As", 0.885, 0.875, 0.1338], ["Ga", 0.9946, 0.0042, 0.0869], ["In", 0.2426, 0.2565, 0.0891], ["Ga", 0.9976, 0.5019, 0.091], ["In", 0.2539, 0.7453, 0.0879], ["Ga", 0.5019, 0.9951, 0.089], ["In", 0.7548, 0.2429, 0.0887], ["Ga", 0.4922, 0.5022, 0.0896], ["In", 0.7423, 0.7625, 0.0873], ["As", 0.0936, 0.3708, 0.0446], ["As", 0.379, 0.123, 0.0468], ["As", 0.1151, 0.8742, 0.0462], ["As", 0.3755, 0.6079, 0.0391], ["As", 0.6164, 0.3805, 0.0471], ["As", 0.8615, 0.1177, 0.0343], ["As", 0.6039, 0.8781, 0.0373], ["As", 0.8912, 0.6351, 0.0492], ["Ga", 0.9381, 0.2898, 0.999], ["In", 0.2504, 0.9966, 0.0016], ["Ga", 0.0112, 0.7421, 0.0007], ["In", 0.2016, 0.5066, 0.9964], ["Ga", 0.5233, 0.2292, 0.0124], ["In", 0.6901, 0.0208, 0.9785], ["Ga", 0.5165, 0.7106, 0.9957], ["In", 0.7519, 0.5139, 0.0075], ["O", 0.423, 0.7964, 0.6901], ["O", 0.9484, 0.5069, 0.7838], ["O", 0.3138, 0.9572, 0.5567], ["Mg", 0.9237, 0.0192, 0.5268], ["O", 0.1219, 0.6001, 0.467], ["Mg", 0.0073, 0.3152, 0.5133], ["O", 0.0076, 0.0235, 0.8049], ["Y", 0.5072, 0.1936, 0.7415], ["O", 0.3137, 0.9065, 0.9533], ["Mg", 0.0025, 0.4248, 0.9323], ["Mg", 0.6916, 0.0377, 0.7002], ["O", 0.6776, 0.8265, 0.6943], ["O", 0.8363, 0.0132, 0.7285], ["Mg", 0.8427, 0.8487, 0.7094], ["O", 0.9286, 0.4431, 0.4839], ["Mg", 0.2636, 0.4791, 0.7672], ["O", 0.169, 0.4023, 0.9454], ["O", 0.6341, 0.2033, 0.6892], ["O", 0.5797, 0.1462, 0.5581], ["O", 0.8324, 0.713, 0.5104], ["O", 0.6228, 0.5983, 0.4674], ["Y", 0.5357, 0.8283, 0.7482], ["O", 0.1582, 0.7176, 0.6555], ["O", 0.9648, 0.8948, 0.667], ["O", 0.6759, 0.2476, 0.7718], ["O", 0.3655, 0.1756, 0.6883], ["O", 0.4215, 0.9151, 0.4721], ["O", 0.8943, 0.2834, 0.7239], ["O", 0.8547, 0.51, 0.5678], ["Mg", 0.4606, 0.8801, 0.9226], ["Y", 0.096, 0.1781, 0.8356], ["O", 0.583, 0.8369, 0.5391], ["Y", 0.7539, 0.7499, 0.9351], ["Y", 0.044, 0.7191, 0.5222], ["O", 0.3977, 0.3668, 0.7677], ["Mg", 0.019, 0.4811, 0.5804], ["Mg", 0.3504, 0.2708, 0.8162], ["O", 0.515, 0.9475, 0.6213], ["O", 0.0884, 0.8688, 0.9044], ["O", 0.7447, 0.3031, 0.8748], ["Y", 0.0599, 0.6626, 0.7733], ["O", 0.992, 0.1705, 0.6464], ["O", 0.3398, 0.5449, 0.6675], ["Mg", 0.653, 0.2289, 0.8314], ["O", 0.7855, 0.4493, 0.6689], ["O", 0.3025, 0.5947, 0.8912], ["Y", 0.6951, 0.6164, 0.6923], ["O", 0.5953, 0.4521, 0.7174], ["O", 0.4463, 0.3971, 0.9109], ["Y", 0.7108, 0.4523, 0.6057], ["O", 0.1455, 0.811, 0.7326], ["O", 0.8015, 0.7862, 0.6122], ["O", 0.6892, 0.326, 0.5027], ["Y", 0.4989, 0.5734, 0.9009], ["Y", 0.9789, 0.9855, 0.9409], ["O", 0.8762, 0.4257, 0.9762], ["Y", 0.2302, 0.2222, 0.7338], ["Mg", 0.7246, 0.3298, 0.7168], ["O", 0.1603, 0.0645, 0.4728], ["Y", 0.6854, 0.7099, 0.8328], ["Mg", 0.7528, 0.8021, 0.5544], ["Y", 0.3229, 0.7027, 0.8258], ["O", 0.2261, 0.3262, 0.8556], ["O", 0.1908, 0.5713, 0.8105], ["O", 0.7494, 0.0212, 0.6434], ["Mg", 0.7533, 0.2213, 0.542], ["O", 0.9432, 0.9151, 0.4784], ["O", 0.6295, 0.0765, 0.4737], ["O", 0.6315, 0.8868, 0.9381], ["O", 0.6049, 0.505, 0.5516], ["Mg", 0.1578, 0.9413, 0.5864], ["O", 0.1222, 0.068, 0.9682], ["Mg", 0.1716, 0.494, 0.6722], ["Mg", 0.2346, 0.3051, 0.558], ["O", 0.0281, 0.5149, 0.6394], ["Y", 0.18, 0.9474, 0.7766], ["Y", 0.1855, 0.1645, 0.6457], ["O", 0.3822, 0.6184, 0.7628], ["O", 0.4247, 0.4184, 0.4773], ["O", 0.8738, 0.6786, 0.7084], ["Mg", 0.4401, 0.6743, 0.6471], ["Y", 0.2658, 0.5108, 0.5051], ["Y", 0.4232, 0.9979, 0.826], ["Y", 0.6449, 0.1686, 0.6223], ["O", 0.1372, 0.5801, 0.5543], ["O", 0.3808, 0.7076, 0.5948], ["O", 0.7483, 0.0905, 0.8327], ["Mg", 0.4391, 0.8558, 0.5757], ["O", 0.9928, 0.456, 0.8758], ["Y", 0.2778, 0.6913, 0.7126], ["Y", 0.8456, 0.4228, 0.8393], ["Y", 0.9705, 0.7005, 0.6439], ["O", 0.1524, 0.3322, 0.7794], ["O", 0.3503, 0.1329, 0.7752], ["Y", 0.229, 0.0031, 0.9001], ["Mg", 0.821, 0.6113, 0.7691], ["O", 0.5903, 0.8769, 0.8189], ["Mg", 0.6688, 0.8759, 0.6373], ["Mg", 0.8818, 0.9491, 0.6115], ["Mg", 0.9641, 0.0623, 0.6919], ["O", 0.3932, 0.6491, 0.5116], ["O", 0.7911, 0.2651, 0.5984], ["O", 0.4457, 0.7162, 0.9455], ["O", 0.7836, 0.9681, 0.5524], ["Mg", 0.9939, 0.3607, 0.763], ["O", 0.4962, 0.0197, 0.8892], ["Y", 0.502, 0.3347, 0.5325], ["O", 0.1235, 0.6571, 0.9733], ["O", 0.9114, 0.8172, 0.967], ["Y", 0.5145, 0.7499, 0.4847], ["O", 0.8044, 0.8349, 0.8758], ["O", 0.2897, 0.1947, 0.5967], ["Mg", 0.6328, 0.004, 0.5298], ["Y", 0.9515, 0.3466, 0.664], ["O", 0.1279, 0.7992, 0.8148], ["O", 0.2977, 0.1691, 0.9231], ["O", 0.6445, 0.6709, 0.7558], ["O", 0.1716, 0.3407, 0.5013], ["O", 0.0762, 0.7891, 0.5824], ["O", 0.0571, 0.1073, 0.8924], ["O", 0.1586, 0.5537, 0.7277], ["O", 0.0117, 0.0252, 0.5787], ["Y", 0.9738, 0.8638, 0.8415], ["O", 0.7177, 0.5291, 0.8089], ["Mg", 0.4531, 0.5789, 0.5626], ["O", 0.3631, 0.2064, 0.5166], ["Mg", 0.1282, 0.8798, 0.6782], ["O", 0.9053, 0.1851, 0.5244], ["Mg", 0.8406, 0.2129, 0.9099], ["O", 0.5768, 0.1637, 0.967], ["O", 0.3607, 0.8651, 0.7823], ["Mg", 0.2828, 0.4225, 0.901], ["O", 0.8857, 0.7392, 0.8004], ["Y", 0.8483, 0.1321, 0.7806], ["Y", 0.2429, 0.7408, 0.9254], ["O", 0.9415, 0.2723, 0.8121], ["O", 0.1481, 0.3271, 0.6819], ["O", 0.575, 0.5768, 0.6428], ["O", 0.5594, 0.3384, 0.6153], ["O", 0.4999, 0.6243, 0.8364], ["O", 0.6513, 0.6384, 0.9799], ["O", 0.1814, 0.8129, 0.4955], ["Y", 0.4795, 0.419, 0.666], ["Y", 0.4669, 0.2087, 0.9084], ["O", 0.3547, 0.4363, 0.5584], ["O", 0.3389, 0.8428, 0.8757], ["O", 0.8002, 0.0597, 0.9283], ["O", 0.9738, 0.2559, 0.9452], ["Mg", 0.2725, 0.9502, 0.4985], ["Mg", 0.2091, 0.6856, 0.5975], ["Y", 0.6798, 0.9736, 0.874], ["Mg", 0.9596, 0.1883, 0.5861], ["Y", 0.5362, 0.5172, 0.7782], ["Mg", 0.3884, 0.1065, 0.5624], ["O", 0.2278, 0.975, 0.644], ["O", 0.5358, 0.0087, 0.7252], ["O", 0.4896, 0.2052, 0.8403], ["O", 0.1259, 0.0708, 0.7189], ["Mg", 0.1164, 0.4437, 0.8351], ["O", 0.6774, 0.6359, 0.8928], ["Y", 0.7614, 0.5181, 0.5089], ["O", 0.0605, 0.3206, 0.5742], ["Mg", 0.1413, 0.2172, 0.9387], ["Y", 0.4051, 0.9819, 0.6716], ["O", 0.2385, 0.0471, 0.8359]]}, "definitions": "The barrier for holes is the channel's valence edge less the insulator's, and that for electrons is the insulator's conduction edge less the channel's. By our own rule, the glass's valence edge passes over one filled level for every 20 anions, which in oxides usually puts it 0.2 to 0.7 eV under the highest, and with nitrogen can put it further. Its conduction edge passes over up to as many empty levels that are spread over fewer than ten atoms.", "run_times": ["r²SCAN and HSE06 on the channel's crystal in our DFT code (8 atoms): 279 s on 16 vCPUs (AMD EPYC).", "melt, quench and vibrations of the glass with PET-MAD, 6 runs (108 atoms): 1,428 to 1,977 s each on 4 vCPUs (AMD EPYC).", "r²SCAN relaxation of the glass in our DFT code, 6 runs (108 atoms): 84 to 479 s each on 16 vCPUs (AMD EPYC, Intel Xeon).", "levels of the glass in our DFT code, once with HSE06 and twice with dielectric-dependent PBE0, 6 runs (108 atoms): 195 to 563 s each on 16 vCPUs (AMD EPYC, Intel Xeon).", "melt and quench of the insulator on the channel with PET-MAD, 10 runs (253 atoms): 1,013 to 1,316 s each on 16 vCPUs (AMD EPYC).", "r²SCAN relaxation of the stack in our DFT code, 10 runs (253 atoms): 282 to 669 s each on 16 vCPUs (AMD EPYC, Intel Xeon)."]}